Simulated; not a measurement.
{"formula": "La3CuSnS7", "space_group": "P6_3", "property": "Seebeck coefficient against doping and temperature", "of": {"carriers": "electrons"}, "method": {"name": "Boltzmann equation at a constant relaxation time, on HSE06's bands with spin–orbit coupling, as our own script fitted them to its levels and r²SCAN's", "program": "The DFT code and BoltzTraP2 26.3.1", "known_error": "In our only tests with gaps over 1 eV in r²SCAN, on three oxides and TiCoSb, whose gaps reach 2.2 eV, it fell short of all 14 measured coefficients, typically by a third."}, "notes": ["BoltzTraP2 interpolated the bands from 185 k-points that symmetry leaves distinct, and misses further points near the edges by about 4 meV.", "Each mass is that of one parabolic band with as many electrons and the same conductivity or Seebeck coefficient.", "The values without an axis are for grains of all orientations side by side.", "While one sign of carrier conducts, the coefficient depends on how the relaxation time changes with energy, and not on its length. The second set of values has scattering in proportion to the density of states, which in doped crystals missed measurements by more, nearly always falling short, and sometimes had the wrong sign.", "The highest power factor is sought among the dopings of 10¹⁷ to 10²¹ per cm³ that give the coefficient the carriers' own sign, and leave the Fermi level within 0.5 eV of the gap.", "Doping only moves the Fermi level in the static crystal's bands, which is crude at 10²¹ per cm³. Phonon drag and polarons are left out, and whether the crystal can be so doped or so heated isn't calculated.", "The remaining notes are on the crystal's structure and ground state.", "r²SCAN puts Cu's and Ag's filled d levels too high, so such a compound's gap is typically 0.6 to 1.1 eV too narrow, and can close."], "values": {"net_doping_per_cm3": [1e+18, 1e+19, 1e+20, 1e+21], "seebeck_coefficient_microvolt_per_K": {"300 K": [-628, -431, -244, -75], "600 K": [-704, -506, -309, -112], "900 K": [-734, -536, -337, -138]}, "seebeck_coefficient_with_scattering_by_density_of_states_microvolt_per_K": {"300 K": [-541, -345, -166, -57], "600 K": [-653, -455, -262, -91], "900 K": [-704, -506, -310, -123]}, "seebeck_coefficient_by_axis_microvolt_per_K": {"a": {"300 K": [-630, -432, -240, -67], "600 K": [-699, -500, -303, -108], "900 K": [-732, -534, -335, -138]}, "c": {"300 K": [-628, -431, -246, -78], "600 K": [-707, -509, -311, -114], "900 K": [-735, -537, -338, -137]}}, "conductivity_over_relaxation_time_1e18_per_ohm_m_s": {"300 K": [0.026, 0.26, 2.5, 22], "600 K": [0.021, 0.21, 2.1, 18], "900 K": [0.017, 0.17, 1.7, 14]}, "conductivity_over_relaxation_time_by_axis_1e18_per_ohm_m_s": {"a": {"300 K": [0.012, 0.12, 1.2, 10], "600 K": [0.0099, 0.099, 0.97, 7.9], "900 K": [0.0078, 0.078, 0.76, 6.4]}, "c": {"300 K": [0.053, 0.53, 5.1, 46], "600 K": [0.044, 0.44, 4.3, 37], "900 K": [0.036, 0.36, 3.5, 30]}}, "fermi_level_above_the_conduction_band_bottom_eV": {"300 K": [-0.12, -0.06, 0.01, 0.11], "600 K": [-0.3, -0.18, -0.06, 0.09], "900 K": [-0.51, -0.33, -0.15, 0.06]}, "conductivity_mass_in_electron_masses": {"300 K": [1.1, 1.1, 1.1, 1.3], "600 K": [1.3, 1.3, 1.3, 1.6], "900 K": [1.7, 1.7, 1.7, 2.0]}, "seebeck_mass_in_electron_masses": {"300 K": [2.8, 2.9, 3.0, 2.6], "600 K": [2.6, 2.6, 2.5, 2.1], "900 K": [2.2, 2.2, 2.1, 1.8]}, "highest_power_factor_over_relaxation_time_1e10_W_per_m_K2_s": {"300 K": 20, "600 K": 29, "900 K": 31}, "doping_at_that_power_factor_per_cm3": {"300 K": 4e+20, "600 K": 4e+20, "900 K": 5e+20}, "seebeck_coefficient_at_that_power_factor_microvolt_per_K": {"300 K": -149, "600 K": -185, "900 K": -191}, "gap_of_these_bands_eV": 2.86}, "structure": {"cell": {"a": 10.334, "c": 6.137}, "sites": [["La", "6c", 0.1352, 0.3569, 0], ["Cu", "2a", 0, 0, 0.0492], ["Sn", "2b", "1/3", "2/3", 0.4246], ["S", "2b", "1/3", "2/3", 0.8091], ["S", "6c", 0.0917, 0.5743, 0.2602], ["S", "6c", 0.0962, 0.2489, 0.5345]], "relaxed_in": "r²SCAN", "starting_structure": "a calculated one from the Materials Project"}, "ground_state": {"method": "r²SCAN", "program": "dft", "energy_above_hull_meV_per_atom": 0, "magnetic_order": "none"}, "notes_on_the_results": {"notes": ["The bands are r²SCAN's, corrected by a fit to HSE06's own levels at 46 k-points. Near the edges the fit misses a point that is left out of it by about 12 meV, on average.", "The bands have a gap of 2.86 eV, against a gap of 2.09 eV in r²SCAN with spin–orbit coupling. HSE06 places f bands only roughly, so these results would be unreliable if the narrow f bands of La lay near a band edge, which this calculation doesn't tell.", "Within 0.3 eV of their bottom, the conduction bands have minima at a point near k = (0, 0, 0.35) (2 valleys), at K (2 valleys, 0.04 eV higher), at L (one valley, in one spin–orbit branch, 0.14 eV higher) and at a point near k = (0.33, 0.33, 0.17) (4 valleys, 0.26 eV higher). Here k is in the reciprocal axes of the conventional cell. Near the valence band's top the fit misses one of HSE06's own levels by 40 meV. Near the conduction band's bottom the fit misses one of HSE06's own levels by 42 meV, so a valley there may be only the fit's, and the electrons' masses and coefficients may be well off. Valleys with a barrier of under 15 meV between them count as one. Where the coupling parts the spins, a valley that is named for a point may lie beside it."]}, "run_times": {"this_property": ["r²SCAN+SOC single point with band energies, 8 runs (24 atoms, 36 k-points): from 35 s (bands at 4 k-points) to 2.0 min (bands at 37 k-points) on 16 vCPUs, summing to 11 min.", "Gaussian-process model of a hybrid's correction to the bands, 4 runs: 1 to 4 s each on 4 vCPUs (AMD EPYC), summing to 10 s.", "HSE06+SOC single point with band energies, 7 runs (24 atoms, 12 k-points, bands at 6 k-points, light settings): 5.0 to 7.1 min each on 32 vCPUs (AMD EPYC), summing to 44 min.", "BoltzTraP2, band interpolation and Boltzmann transport (24 atoms, 50 bands, 185 irreducible k-points): 9 s on 4 vCPUs (AMD EPYC).", "BoltzTraP2, band interpolation and search for valleys (24 atoms, 50 bands, 185 irreducible k-points): 3 s on 4 vCPUs (AMD EPYC).", "Together these used 27 vCPU-hours."]}}